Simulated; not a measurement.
{"formula": "Co6CuP4", "space_group": "P-6m2", "property": "relaxed structure and formation energy", "method": {"name": "r²SCAN", "program": "dft", "known_error": "On magnetic metals in our tests, it missed measured formation enthalpies by 0.08 eV per atom and volumes by 2% on average. Its competing phases and elements may have used any of our builds. Put on one zero, their energies agreed within 0.13 meV per atom in nine of ten, but about one magnetic run in fifty ended in another state."}, "notes": ["A learned potential took the relaxation's first steps, and DFT finished it. No distortion of lower symmetry was looked for, except any that an order of spins or orbitals brings, so the crystal may be unstable against one.", "The hull is built from a list of measured and predicted phases of these elements, in the same method. Most of those were relaxed by a learned potential and then loosely by DFT, which in a few left the potential's cell as it was.", "In our tests the cohesive energies of 22 transition metals missed by 0.4 eV per atom on average, and a compound carries its elements' errors in proportion.", "A label such as Co1 counts that element's sites, in the structure's order.", "Our list of phases has no other structure of this formula, so none was compared.", "r²SCAN puts the magnetic metals Cr, Fe and Co too low in energy beside many of their compounds, so one that has been made can seem unstable, most of all where that element is among its competing phases. In our tests, the formation energies of CoSb, Co₂P, Zr₂Co, HfCo₂, FeGe, FeSi and Cr₃Si lay about 0.1 to 0.2 eV per atom above measured ones, but those of Pt's alloys with Cr or Fe (CrPt₃, FePt, FePt₃ and Fe₃Pt) lay about as far below.", "r²SCAN can give a metal moments that are too large, or that the real one lacks, and can choose the wrong order."], "caution": "Some of these results are doubtful; see the notes after them.", "structure": {"cell": {"a": 6.521, "c": 3.248}, "sites": [["Co", "3j", 0.536, 0.464, 0], ["Co", "3k", 0.1961, 0.8039, 0.5], ["Cu", "1a", 0, 0, 0], ["P", "1c", "1/3", "2/3", 0], ["P", "3k", 0.8175, 0.1825, 0.5]], "relaxed_in": "r²SCAN", "before_relaxation": {"source": "a calculated one, made by putting other elements into a structure from the Materials Project or the Crystallography Open Database and relaxing it with the learned potential PET-OMat", "space_group": "P-6m2", "cell": {"a": 6.572, "c": 3.26}, "sites": [["Co", "3j", 0.5353, 0.4647, 0], ["Co", "3k", 0.1951, 0.8049, 0.5], ["Cu", "1a", 0, 0, 0], ["P", "1c", "1/3", "2/3", 0], ["P", "3k", 0.816, 0.184, 0.5]]}}, "values": {"formation_energy_eV_per_atom": -0.413, "energy_above_hull_meV_per_atom": 19, "cohesive_energy_eV_per_atom": 4.58, "band_gap_eV": 0.0, "states_at_fermi_level_per_eV_per_atom": 0.22, "unenhanced_sommerfeld_coefficient_mJ_per_K2_per_mol_of_atoms": 0.52, "density_g_per_cm3": 7.51, "volume_Å3_per_atom": 10.88, "magnetic_order": "antiferromagnetic", "kind_of_order_is_decided_in_this_method": true, "net_moment_μB_per_formula_unit": 0.0, "dimensions_of_bonding": 3, "is_polar": false, "nearest_neighbours_Å": {"Co–P": 2.14, "Cu–P": 2.62}, "neighbours": {"Co1": "5 P (4 at 2.28 and 1 at 2.29 Å) and 6 Co (2 at 2.56 and 4 at 2.59 Å)", "Co2": "4 P (2 at 2.14 and 2 at 2.25 Å), 6 Co (4 at 2.59 and 2 at 2.69 Å) and 2 Cu at 2.75 Å [CoP₄ tetrahedron, angles 93 to 113°]", "Cu": "6 P at 2.62 Å and 6 Co at 2.75 Å [CuP₆ trigonal prism]", "P1": "9 Co (6 at 2.25 and 3 at 2.29 Å)", "P2": "6 Co (2 at 2.14 and 4 at 2.28 Å) and 2 Cu at 2.62 Å"}, "shortest_distances_of_other_pairs_Å": {"Cu–Cu": 3.25}, "lowest_mixture_of_other_formulas": [{"formula": "Co2P", "space_group": "Fm-3m", "share_of_atoms": 0.545, "formation_energy_eV_per_atom": -0.455, "structure_is_by_analogy": true}, {"formula": "CoP", "space_group": "Pnma", "share_of_atoms": 0.364, "formation_energy_eV_per_atom": -0.505, "structure_is_from": "the Materials Project"}, {"formula": "Cu", "share_of_atoms": 0.091}], "energy_above_that_mixture_meV_per_atom": 19}, "notes_on_the_results": {"notes": ["The states at the Fermi level are averaged over about 0.1 eV. Its bands overlap so little that this average may be what gives it most of them, so they and the Sommerfeld coefficient are only rough.", "Through its 5 P, Co1 shares edges with 8 Co and 2 Cu, and corners with 12 Co (Co–P–Co 120 to 134°) and 4 Cu. Through its 4 P, Co2 shares edges with 6 Co and 2 Cu, and corners with 14 Co (Co–P–Co 93 to 140°). Through its 6 P, Cu shares faces with 2 Cu, edges with 12 Co, and corners with 12 Co.", "The formation energy is relative to ferromagnetic fcc Co (lower in r²SCAN than its usual form), fcc Cu and black P (measured enthalpies usually start from red P or else from white P, which lies higher).", "The Co₂P in the mixture lies 50 meV per atom below a measured form, which is in space group Pnma (COD 9009202).", "The relaxed crystal is itself among the listed phases, one built by analogy with a form of LiCo₆P₄.", "It has no gap, as the valence and conduction bands overlap, by at least 0.20 eV."]}, "run_times": {"relaxation_and_ground_state": ["The learned potential PET-OMat, first guess at the structure, which DFT may not use (11 atoms): 10 s on 4 vCPUs (AMD EPYC).", "r²SCAN single point, 3 runs (11 atoms): from 15 s (112 k-points, spin-polarised) to 27 s (432 k-points, spin-polarised, light settings) on 4 vCPUs (AMD EPYC), summing to 58 s.", "r²SCAN single point, 9 runs (spin-polarised): from 16 s (11 atoms, 432 k-points, light settings) to 71 s (22 atoms, 512 k-points) on 16 vCPUs (AMD EPYC), summing to 4.6 min.", "r²SCAN relaxation, 2 runs (spin-polarised, 5 steps): 18 s (11 atoms, 432 k-points) and 1.7 min (22 atoms, 512 k-points) on 16 vCPUs (AMD EPYC).", "r²SCAN single point with band energies, 3 runs (22 atoms, 512 k-points, spin-polarised): from 74 s (bands at 40 k-points) to 1.9 min (bands at 153 k-points) on 16 vCPUs (AMD EPYC), summing to 4.5 min.", "Together these used 3.0 vCPU-hours."]}}